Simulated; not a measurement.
{"formula": "La5YSn3", "space_group": "P6_3/mcm", "property": "magnetic ground state among collinear orders", "method": {"name": "r²SCAN", "program": "dft", "known_error": "On metals with no moment on V to Ni or in an f shell in our tests, it told rightly whether a magnet has a net moment or is an antiferromagnet in 4 of 7, gave moments to 7 of 18 that have no magnetic order, and made weak magnets' moments several times too large. Its competing phases and elements may have used any of our builds. Put on one zero, their energies agreed within 0.13 meV per atom in nine of ten, but about one magnetic run in fifty ended in another state."}, "notes": ["The moments are spins alone, and a site's is that within a sphere whose radius is about 0.4 of its atom's shortest bond.", "A label such as La1 counts that element's sites, in the structure's order.", "The values with spin–orbit coupling rest on a further run, with no atom moved and the spins started along c. All the others leave it out.", "The polarisation is averaged over about 0.1 eV.", "r²SCAN can give a metal moments that are too large, or that the real one lacks, and can choose the wrong order."], "caution": "Some of these results are doubtful; see the notes after them.", "values": {"magnetic_order": "ferromagnetic", "kind_of_order_is_decided_in_this_method": true, "net_moment_μB_per_formula_unit": 4.94, "magnetisation_T": 0.2, "site_moments_μB": {"La1": 0.6, "La2": 0.3, "Y": 0.63, "Sn": -0.08}, "spin_polarisation_at_fermi_level_percent": 35, "with_spin_orbit": {"sizes_of_spin_moments_μB": {"La": {"from": 0.31, "to": 0.65}, "Y": 0.63}, "net_spin_moment_μB_per_formula_unit": 5.18}, "without_it_on_the_same_k_points": {"sizes_of_spin_moments_μB": {"La": {"from": 0.31, "to": 0.65}, "Y": 0.63}, "net_spin_moment_μB_per_formula_unit": 5.18}, "list_of_orders": [{"order": "parallel spins", "energy_meV_per_magnetic_atom": 0}, {"order": "spins opposed in none of the La1–La1 pairs at 3.44 Å and all of the La1–Y pairs at 5.67 Å (0.6 μB on only 2/5 of the La)", "energy_meV_per_magnetic_atom": 22}, {"order": "spins opposed in all of the La1–La1 pairs at 3.44 Å and none of the La1–Y pairs at 5.67 Å (0.3 μB on only 2/5 of the La and 0.2 μB on Y)", "energy_meV_per_magnetic_atom": 105}]}, "structure": {"cell": {"a": 9.818, "c": 6.886}, "sites": [["La", "4d", "1/3", "2/3", 0], ["La", "6g", 0.3369, 0, 0.25], ["Y", "2b", 0, 0, 0], ["Sn", "6g", 0.6751, 0, 0.25]], "relaxed_in": "r²SCAN", "starting_structure": "a calculated one from the Alexandria database"}, "ground_state": {"method": "r²SCAN", "program": "dft", "energy_above_hull_meV_per_atom": 59}, "notes_on_the_results": {"notes": ["By their coarse meshes of k-points, the list's energies can be several meV off.", "This is the lowest state found from ten collinear starts. The list's distances and energies, per magnetic atom, are from rougher runs with fewer k-points, on the structure relaxed from parallel spins. The list leaves out the state without moments, which lies at +127. The atoms that count as magnetic here are 2/5 of the La and all of the Y."]}}